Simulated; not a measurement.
{"material": "amorphous SiO₂/largely crystalline HfO₂ with an oxide layer of 75% Gd and 25% Sr", "family": "dipole layers between amorphous silica and largely crystalline hafnia", "design": {"dopant": "Sr", "codopant": "Gd", "share": 75}, "added_cations_1e14_per_cm2": {"Gd": 5.44, "Sr": 1.81}, "method": "Learned potentials made this structure. NEP89 quenched the two films, and PET-MAD relaxed them, and then, with every mass set to 25 u, melted the middle of the stack at 5000 K, held it at 3200 K for 4.5 ps, cooled it to 1400 K in 9 ps and then to 100 K, and relaxed it. r²SCAN in VASP at 420 eV (PAW, Γ point, dipole correction) then relaxed it for up to 12 steps, towards 0.12 eV/Å. Atoms tagged 0 stayed where the potentials put them, and those tagged 2 moved as one body. A threshold shift is the vacuum step of a blank, which is the same stack with a layer of HfO₂, less this stack's. The learned potential is poor for open 4f shells, so it melted Y in place of Gd, and only the DFT relaxation tells the two apart. There Gd is trivalent, with its 4f electrons held in the core, so their levels are left out of the gap. Our DFT code has no PAW file of Eu, Gd or Yb with 4f in the core, so VASP calculated these cells. The undoped ones are our DFT code's.", "check_against_measurements": "This method missed its check: for six elements, differences between mean shifts were 0.32 V off, where 0.25 was allowed and predicting no change gives 0.44. That supports a large change's direction, and not its size. The other quantities are unchecked. Measured with Gd alone, in other stacks: about −0.35 V from a cap of unknown dose, though +0.11 V without the gate's silicon overlayer (Caraveo-Frescas et al., Applied Physics Letters, 2012). Measured with Sr alone, in other stacks: the most negative of five caps of unknown dose (Kirsch et al., Applied Physics Letters, 2008), whose shifts were 0.25 to 0.6 V in size (Sivasubramani et al., VLSI Symposium 2007).", "limits": "There is no silicon channel, gate metal or fixed charge, and the layer was put at the interface by hand. The potentials have no explicit long-range electrostatics. PET-MAD's energies favour large dipoles more than r²SCAN's do, so it probably exaggerates differences between layers. The slab's free faces can set its gap. The melt's height is fixed by an assumed volume for each oxide, which the added thickness mostly repeats.", "note": "This is one small glass. Its step scatters from glass to glass by 0.6 to 1.2 V, depending on the layer, so only the mean of many is a prediction. A state's shares are of its weight inside VASP's PAW spheres, and another division would give other shares.", "zero_of_the_shifts": "The blank only adds HfO₂ to HfO₂, which should shift nothing, yet its vacuum step lies 0.26 ± 0.05 V from that of the stack with no layer, for an unknown cause. So the zero of these shifts is unsure by about that much, and those from the blank were mostly more negative than the measured ones.", "threshold_shift_of_all_cells_V": {"mean": -0.618, "standard_error": 0.074, "cells": 128, "mean_from_the_stack_with_no_layer": -0.353}, "r2SCAN": {"vacuum_step_hafnia_less_silica_eV": -0.106, "slab_gap_eV": 4.324, "highest_filled_state_shares": {"Si": 0.0, "O": 0.93, "Hf": 0.03, "Gd": 0.03, "Sr": 0.01}, "lowest_empty_state_shares": {"Si": 0.0, "O": 0.12, "Hf": 0.87, "Gd": 0.01, "Sr": 0.0}, "threshold_shift_V": -0.29, "largest_force_left_eV_per_angstrom": 0.178, "dopants": {"Gd": {"effective_coordination_number": 5.62, "oxygen_bond_angstrom": 2.299, "share_of_its_oxygens_on_Si": 0.65, "share_of_its_oxygens_on_Hf": 0.5}, "Sr": {"effective_coordination_number": 4.97, "oxygen_bond_angstrom": 2.539, "share_of_its_oxygens_on_Si": 0.73, "share_of_its_oxygens_on_Hf": 0.36}}, "Si_O_Si_bridges": 39, "oxygens_on_one_Si": 18, "O_O_bonds": 0}, "structure_from_the_learned_potentials": {"cell_angstrom": [10.5, 10.5, 30.0], "elements": "Si O O Si Si Si Si O O Si Si O Si O O O O O O Si O O Si O O O O Si O Si O Si O O O O O O Si O O O Si O Si O Si Si O Si O Si Si O O Si O O O O O O O Si O Si O O O O O O O O O O Hf O O O O O O Hf Hf O Hf Hf Hf Hf O Hf O O Hf Hf Hf O O O O O O Hf Hf O O O O O O O Hf O O Hf O O O O O Hf O Hf O O O O O O O Hf O Hf O Hf Hf O O O Hf O Hf Hf Gd O O Gd O O O Gd O Sr O O Gd O O O Gd Gd Sr", "tags": "1110011111001010100011011001101010001010101110000111001010011011011101011112112112111111121112112111212211211121221112212111221212211211211122111111111111111111111", "positions_angstrom": [[0.368, 8.385, 13.501], [4.312, 4.159, 10.861], [4.002, 6.926, 10.144], [3.596, 3.694, 6.59], [5.059, 10.08, 8.41], [8.694, 4.281, 11.953], [2.062, 2.805, 13.6], [9.825, 0.65, 14.991], [2.21, 10.265, 10.944], [9.301, 5.404, 16.788], [6.963, 6.134, 8.177], [6.933, 4.547, 8.468], [0.884, 9.436, 10.65], [4.485, 0.013, 5.2], [2.92, 4.178, 13.146], [4.47, 0.942, 7.714], [1.472, 8.014, 10.084], [0.477, 1.61, 7.857], [4.698, 9.013, 7.262], [1.615, 8.083, 7.049], [1.943, 1.898, 12.292], [10.182, 5.806, 9.321], [4.222, 6.594, 6.543], [7.643, 9.715, 15.759], [7.828, 3.489, 10.802], [10.227, 4.294, 7.199], [6.672, 10.283, 8.576], [2.533, 7.02, 10.855], [4.373, 0.729, 12.271], [5.058, 1.201, 6.197], [0.258, 9.692, 18.024], [3.952, 9.093, 5.798], [10.268, 10.262, 9.738], [4.401, 7.62, 5.262], [2.312, 8.982, 5.84], [0.42, 6.954, 6.976], [0.043, 9.079, 11.998], [8.428, 6.353, 7.475], [4.273, 3.105, 9.614], [5.656, 6.439, 7.285], [10.225, 4.192, 11.354], [4.059, 3.789, 8.138], [3.049, 1.049, 11.43], [3.306, 1.893, 10.048], [7.17, 3.219, 9.374], [4.502, 2.638, 5.746], [7.608, 0.792, 7.678], [0.862, 3.185, 7.674], [8.03, 2.126, 8.549], [5.31, 7.869, 10.294], [8.367, 5.831, 15.543], [0.645, 4.787, 10.17], [9.959, 5.845, 7.716], [2.048, 3.235, 6.574], [5.804, 8.184, 11.788], [10.395, 0.1, 8.111], [6.636, 7.164, 9.487], [1.39, 3.783, 9.101], [3.802, 5.15, 5.942], [1.877, 5.553, 10.813], [4.719, 9.332, 9.773], [8.996, 0.065, 7.248], [0.715, 3.492, 14.12], [4.4, 4.402, 12.452], [0.916, 9.347, 7.85], [8.686, 10.108, 14.504], [5.766, 2.477, 9.618], [4.951, 5.835, 12.889], [6.688, 1.162, 6.362], [7.775, 10.438, 13.21], [2.917, 7.122, 7.458], [8.462, 3.525, 13.37], [3.796, 0.271, 20.668], [1.591, 3.713, 20.011], [5.896, 7.182, 15.079], [6.851, 0.411, 24.8], [6.704, 0.798, 16.641], [3.041, 0.377, 18.113], [8.781, 6.188, 23.16], [7.394, 2.052, 15.273], [2.827, 2.044, 14.793], [10.045, 4.147, 22.419], [2.838, 4.402, 16.003], [7.598, 3.144, 18.844], [2.332, 6.745, 19.747], [1.571, 9.055, 14.264], [2.417, 9.713, 19.552], [5.841, 6.431, 19.98], [0.285, 2.578, 21.351], [5.379, 5.988, 23.67], [9.125, 7.65, 20.99], [5.716, 2.44, 21.893], [5.606, 6.84, 17.971], [3.692, 9.579, 23.628], [7.073, 10.11, 19.886], [10.412, 6.113, 21.827], [7.718, 7.766, 22.454], [4.24, 2.833, 20.527], [6.928, 4.814, 19.636], [5.754, 10.442, 18.377], [6.763, 4.989, 24.644], [0.353, 6.22, 19.789], [0.483, 7.689, 22.924], [5.611, 10.03, 23.61], [4.179, 6.061, 16.62], [5.383, 4.611, 15.875], [7.525, 2.854, 22.71], [7.878, 8.76, 18.523], [8.669, 4.002, 17.329], [4.047, 5.677, 20.357], [2.103, 2.651, 22.545], [6.488, 8.398, 20.778], [2.855, 0.723, 22.373], [6.177, 8.058, 23.78], [0.537, 2.218, 17.359], [9.745, 8.156, 19.046], [9.369, 2.636, 19.893], [6.496, 0.443, 21.993], [4.737, 4.275, 22.647], [5.07, 0.99, 15.445], [3.625, 6.719, 24.172], [3.069, 4.188, 21.508], [9.196, 6.725, 17.705], [10.137, 0.988, 18.692], [8.66, 9.445, 23.071], [10.004, 0.979, 22.515], [8.268, 1.225, 17.97], [9.016, 2.575, 24.75], [3.245, 8.096, 21.081], [1.952, 5.814, 22.138], [4.572, 1.465, 23.196], [1.709, 3.916, 17.763], [3.392, 2.808, 17.774], [8.293, 1.104, 23.631], [5.87, 2.514, 17.621], [10.29, 9.528, 21.855], [8.417, 4.23, 23.845], [9.115, 10.19, 20.185], [1.069, 0.848, 20.34], [0.861, 8.602, 20.307], [2.575, 7.847, 22.928], [1.57, 9.778, 22.676], [4.484, 1.523, 18.951], [4.324, 2.912, 15.972], [6.133, 1.368, 13.398], [8.02, 5.726, 12.209], [2.779, 5.602, 18.135], [4.392, 7.889, 13.57], [6.516, 1.82, 20.04], [0.222, 6.794, 13.357], [0.338, 5.005, 16.444], [7.304, 7.645, 16.637], [5.41, 3.411, 13.273], [1.724, 0.076, 15.986], [9.374, 8.664, 14.211], [6.39, 6.192, 21.96], [6.771, 5.202, 14.112], [2.764, 8.127, 18.434], [3.177, 6.979, 15.248], [2.711, 7.391, 12.389], [9.455, 2.76, 15.264], [1.603, 5.637, 14.414], [8.222, 8.074, 11.788]]}, "structure_after_r2SCAN": {"cell_angstrom": [10.5, 10.5, 30.0], "elements": "Si O O Si Si Si Si O O Si Si O Si O O O O O O Si O O Si O O O O Si O Si O Si O O O O O O Si O O O Si O Si O Si Si O Si O Si Si O O Si O O O O O O O Si O Si O O O O O O O O O O Hf O O O O O O Hf Hf O Hf Hf Hf Hf O Hf O O Hf Hf Hf O O O O O O Hf Hf O O O O O O O Hf O O Hf O O O O O Hf O Hf O O O O O O O Hf O Hf O Hf Hf O O O Hf O Hf Hf Gd O O Gd O O O Gd O Sr O O Gd O O O Gd Gd Sr", "tags": "1110011111001010100011011001101010001010101110000111001010011011011101011112112112111111121112112111212211211121221112212111221212211211211122111111111111111111111", "positions_angstrom": [[0.475, 8.601, 13.496], [4.434, 4.373, 10.76], [4.031, 7.002, 10.124], [3.596, 3.694, 6.59], [5.059, 10.08, 8.41], [8.749, 4.437, 11.909], [2.146, 2.874, 13.587], [9.94, 0.925, 14.997], [2.258, 10.346, 10.818], [9.399, 5.783, 16.684], [6.963, 6.134, 8.177], [6.933, 4.547, 8.468], [0.925, 9.507, 10.614], [4.485, 0.013, 5.2], [3.005, 4.177, 12.998], [4.47, 0.942, 7.714], [1.481, 8.067, 10.063], [0.477, 1.61, 7.857], [4.698, 9.013, 7.262], [1.615, 8.083, 7.049], [1.963, 1.825, 12.392], [10.208, 5.828, 9.311], [4.222, 6.594, 6.543], [7.707, 10.017, 15.705], [7.933, 3.54, 10.786], [10.227, 4.294, 7.199], [6.672, 10.283, 8.576], [2.56, 7.076, 10.809], [4.357, 0.593, 12.366], [5.058, 1.201, 6.197], [0.308, 10.082, 17.942], [3.952, 9.093, 5.798], [10.261, 10.282, 9.725], [4.401, 7.62, 5.262], [2.312, 8.982, 5.84], [0.42, 6.954, 6.976], [0.117, 9.243, 11.99], [8.428, 6.353, 7.475], [4.332, 3.196, 9.641], [5.656, 6.439, 7.285], [10.298, 4.29, 11.376], [4.059, 3.789, 8.138], [3.084, 1.048, 11.489], [3.389, 2.024, 10.212], [7.216, 3.241, 9.392], [4.502, 2.638, 5.746], [7.608, 0.792, 7.678], [0.862, 3.185, 7.674], [8.03, 2.126, 8.549], [5.359, 7.91, 10.3], [8.393, 6.202, 15.482], [0.689, 4.826, 10.154], [9.959, 5.845, 7.716], [2.048, 3.235, 6.574], [5.864, 8.249, 11.785], [10.395, 0.1, 8.111], [6.645, 7.193, 9.46], [1.39, 3.783, 9.101], [3.802, 5.15, 5.942], [1.939, 5.6, 10.74], [4.733, 9.372, 9.791], [8.996, 0.065, 7.248], [0.82, 3.609, 14.075], [4.478, 4.56, 12.367], [0.916, 9.347, 7.85], [8.809, 10.386, 14.497], [5.806, 2.516, 9.666], [4.886, 6.002, 12.925], [6.688, 1.162, 6.362], [7.921, 10.637, 13.164], [2.917, 7.122, 7.458], [8.545, 3.825, 13.39], [3.933, 0.624, 20.607], [1.707, 4.148, 19.946], [5.772, 7.442, 15.137], [6.981, 0.815, 24.707], [6.815, 1.112, 16.634], [3.178, 0.735, 18.071], [8.911, 6.592, 23.067], [7.489, 2.274, 15.192], [2.936, 2.215, 14.822], [10.175, 4.551, 22.326], [2.941, 4.641, 15.917], [7.719, 3.505, 18.787], [2.455, 7.094, 19.607], [1.778, 9.272, 14.113], [2.541, 10.078, 19.51], [5.952, 6.791, 19.919], [0.414, 2.988, 21.272], [5.509, 6.392, 23.577], [9.25, 8.048, 20.912], [5.839, 2.856, 21.821], [5.651, 7.131, 17.919], [3.822, 9.983, 23.535], [7.195, 10.488, 19.852], [10.544, 6.522, 21.753], [7.848, 8.17, 22.361], [4.324, 3.179, 20.497], [7.006, 5.155, 19.578], [5.878, 10.791, 18.359], [6.894, 5.393, 24.551], [0.475, 6.644, 19.705], [0.614, 8.093, 22.831], [5.741, 10.434, 23.517], [4.32, 6.349, 16.457], [5.468, 4.82, 15.767], [7.655, 3.258, 22.617], [7.98, 9.106, 18.497], [8.739, 4.408, 17.281], [4.165, 6.044, 20.256], [2.233, 3.055, 22.452], [6.604, 8.785, 20.719], [2.986, 1.127, 22.279], [6.307, 8.462, 23.687], [0.66, 2.591, 17.329], [9.862, 8.527, 18.966], [9.483, 3.023, 19.825], [6.627, 0.847, 21.9], [4.867, 4.679, 22.554], [5.177, 1.237, 15.459], [3.755, 7.123, 24.079], [3.19, 4.586, 21.44], [9.346, 7.113, 17.601], [10.253, 1.367, 18.646], [8.79, 9.849, 22.978], [10.134, 1.383, 22.422], [8.403, 1.627, 17.874], [9.146, 2.979, 24.656], [3.332, 8.47, 20.965], [2.082, 6.218, 22.044], [4.702, 1.869, 23.103], [1.836, 4.282, 17.674], [3.511, 3.183, 17.792], [8.423, 1.508, 23.538], [5.974, 2.827, 17.555], [10.416, 9.932, 21.778], [8.548, 4.634, 23.752], [9.222, 10.604, 20.123], [1.207, 1.269, 20.251], [0.939, 9.046, 20.22], [2.705, 8.251, 22.835], [1.7, 10.182, 22.583], [4.6, 1.882, 18.927], [4.396, 3.154, 15.979], [6.168, 1.492, 13.402], [8.06, 5.895, 12.031], [2.889, 5.975, 18.0], [4.275, 8.25, 13.544], [6.619, 2.212, 19.969], [0.218, 7.022, 13.37], [0.413, 5.317, 16.318], [7.338, 7.97, 16.617], [5.562, 3.575, 13.087], [1.82, 0.242, 15.978], [9.559, 8.958, 14.299], [6.518, 6.585, 21.876], [6.828, 5.425, 14.028], [2.78, 8.523, 18.333], [3.144, 7.202, 15.183], [2.692, 7.425, 12.354], [9.555, 3.053, 15.314], [1.721, 5.788, 14.208], [8.294, 8.268, 11.795]]}, "run_times": ["melt and quench of 2 cells with the learned potential PET-MAD, 64 runs (163 atoms): 2,127 to 6,183 s each on 4 vCPUs (AMD EPYC, Intel Xeon).", "r²SCAN relaxation in VASP, 128 runs (163 atoms): 764 to 6,133 s each on 16 vCPUs (AMD EPYC, Intel Xeon).", "HSE06 single point in VASP, 4 runs (163 atoms): 1,410 to 1,821 s each on 16 vCPUs (AMD EPYC, Intel Xeon)."]}